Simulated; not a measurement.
{"formula": "Cu4(NH3)(CN2)2", "space_group": "P6_3mc", "property": "lattice thermal conductivity", "of": {"temperature_K": 300}, "method": {"name": "the phonons' Boltzmann equation with three-phonon, four-phonon and isotope scattering, and wave-like tunnelling between branches, on forces from r²SCAN", "program": "The DFT code, phono3py 4.13 and FourPhonon 1.3, with our own scripts for the force constants", "known_error": "In our tests near 300 K, some in PBEsol, crystals that were too anharmonic for this method or had imaginary modes came out at 0.3 to 4 times the measured value."}, "notes": ["The crystal is taken as perfectly ordered, and any mixing of its elements on one kind of site, as in a solid solution, would usually lower the conductivity, and greatly if their masses differ widely.", "An element's sites are numbered in the order in which the structure lists them.", "Wavevectors q are in the reciprocal axes of the conventional cell.", "The remaining notes are on the crystal's structure and ground state.", "The gap in r²SCAN is typically 20 to 30% too narrow, by our tests."], "caution": "Some of these results are doubtful; see the notes after them.", "values": {"conductivity_W_per_m_K": null}, "structure": {"cell": {"a": 5.616, "c": 10.948}, "sites": [["Cu", "2b", "1/3", "2/3", 0], ["Cu", "6c", 0.1678, 0.8322, 0.4826], ["C", "2a", 0, 0, 0.1874], ["C", "2b", "1/3", "2/3", 0.2758], ["N", "2a", 0, 0, 0.0704], ["N", "2a", 0, 0, 0.296], ["N", "2b", "1/3", "2/3", 0.1681], ["N", "2b", "1/3", "2/3", 0.3927], ["N", "2b", "1/3", "2/3", 0.8228], ["H", "6c", 0.2355, 0.7645, 0.7893]], "relaxed_in": "r²SCAN", "starting_structure": "a calculated one from the Open Quantum Materials Database"}, "ground_state": {"method": "r²SCAN", "program": "dft", "energy_above_hull_meV_per_atom": 180, "magnetic_order": "none"}, "notes_on_the_results": {"notes": ["The conductivity isn't settled, since the calculation gives its phonons a mean width of 10.9% of their frequencies, which is too wide for the method, whose limit is 8%. That width may be the method's error, since the crystal has stiff bonds, with phonons up to 3466 cm⁻¹, and where such bonds swing, as in a molecular ion, this method can overstate four-phonon scattering. Without four-phonon scattering, whose calculated rates are unsure once they are so high, the mean width would be 2.1%. The fitted force constants give no imaginary phonon.", "The solution itself came to 1.69 W/(m K), as a mean over directions. That and the figures below may be far off, and count as no values. In our tests, crystals that were too anharmonic mostly came out at 0.4 to 0.9 times their measured conductivities, but CuI at 4 times. The force constants were fitted to the forces in 50 randomly displaced supercells, with Born charges found by perturbation theory with r²SCAN.", "By direction, the solution came to 1.60 W/(m K) in the plane of a and b, and 1.88 along c.", "The heat capacity is 2.42 MJ/(m³ K). In displacements as large as classical thermal motion's, the cubic forces are 18% of the harmonic ones. The strongest bonds set that figure, which says little of a loosely held atom. Over all the modes, most of which carry little heat, the phonons' widths are on average 10.9% of their frequencies, and would be 2.1% without four-phonon scattering. Four-phonon collisions make 22% of the scattering of those that carry the heat.", "Half of the heat is carried by phonons below 43 cm⁻¹, and nine tenths below 107, in a spectrum that reaches 3466 and whose widest gap runs from 2239 to 3365. Half is carried by free paths of over 14 nm, in modes that hold 0.65% of the heat capacity. Half is carried by phonons that are faster than 2.0 km/s, and half by those that live longer than 7.5 ps. These medians follow whichever modes still carry the heat, so more scattering can raise them.", "By frequency, 49% of the heat is carried below 40 cm⁻¹, and from there, in steps of 20 cm⁻¹, the shares are 25, 14, 2, 2, 1, 2, 1 and 0%, with 5% above 200. By branch, counted from the lowest at each wavevector, the first 6 carry 12, 24, 21, 14, 10 and 3%, and the other 78 together 16%.", "These are the 8 modes with the largest shares of the heat on this mesh of 245 wavevectors, each with its number of equivalent wavevectors, its frequency, speed and lifetime, and their joint share: branch 2 at q = (1/7, 0, 0), ×6, 20 cm⁻¹, 2.0 km/s, 36 ps, 9.5%; branch 4 at q = (1/7, 0, 1/5), ×12, 44 cm⁻¹, 3.2 km/s, 7.7 ps, 7.9%; branch 3 at q = (0, 0, 1/5), ×2, 32 cm⁻¹, 4.9 km/s, 23 ps, 6.8%; branch 2 at q = (1/7, 0, 1/5), ×12, 27 cm⁻¹, 2.3 km/s, 13 ps, 6.8%; branch 3 at q = (1/7, 0, 0), ×6, 37 cm⁻¹, 3.5 km/s, 7.8 ps, 6.2%; branch 1 at q = (1/7, 0, 1/5), ×12, 21 cm⁻¹, 1.7 km/s, 9.7 ps, 2.9%; branch 3 at q = (1/7, 0, 2/5), ×12, 36 cm⁻¹, 2.3 km/s, 6.6 ps, 2.7%; branch 5 at q = (1/7, 1/7, 1/5), ×12, 62 cm⁻¹, 2.4 km/s, 4.8 ps, 2.3%. The modes nearest Γ also stand for the longer waves that the mesh misses, so their shares, and those of the lowest frequencies, depend on the mesh. The four-phonon rates are sampled at random, so the lifetime and share of a mode that is scattered mostly that way can be far off.", "It would be 26% higher without four-phonon scattering, the same with one isotope of each element, and the same by relaxation times. Tunnelling between modes gives 35% of it, or 0.59 W/(m K), which is left out of the shares of the heat above. Our own correction for the longest sound waves, which phono3py's mesh samples poorly, gives 11% of the conductivity. In grains of 100 nm, whose walls scatter every phonon, it is 1.47 W/(m K), or 87% as much. That includes 0.59 W/(m K) of tunnelling, which was calculated again with the walls' scattering added to the modes' widths. Of the heat in those grains, tunnelling aside, half is carried below 44 cm⁻¹ and nine tenths below 133, and the lowest three branches carry 52%. With tunnelling, the conductivity within such a grain is 1.40 W/(m K) along a, 1.40 along b and 1.61 along c. Tunnelling isn't calculated again for the mean values without four-phonon scattering and with one isotope of each element, but is held at 0.59 W/(m K).", "By the fitted force constants, the lowest optical mode at Γ is 36 cm⁻¹, moving the atoms mostly perpendicular to c, with 90% of its kinetic energy on Cu (77% on Cu2 and 14% on Cu1); and the lowest mode of the waves that double the cell, at A, is 27 cm⁻¹, moving the atoms mostly perpendicular to c, with 82% of its kinetic energy on Cu (66% on Cu2 and 16% on Cu1) and 14% on N. Under 40 cm⁻¹ the fit can be off by tens of cm⁻¹, and can hide a weak instability. A mode can be low because its atoms are heavy, so these shares needn't show which atom is held most loosely.", "At 300 K its phonons are strongly damped. Heat then also shifts their frequencies, which is left out, and can change the value by a third or more. The widths and the four-phonon share may be too high, and the conductivity too low, since the crystal has stiff bonds, with phonons up to 3466 cm⁻¹, and where such bonds swing, as in a molecular ion, this method can overstate four-phonon scattering. Hydrogen's zero-point motion is large, and its effect on the force constants is left out. In our test, r²SCAN gave LiH 1.5 times its measured conductivity, and NaH 3 times a pressed pellet's.", "A separate calculation of its harmonic spectrum, by frozen waves, found no imaginary mode at its own wavevectors."]}, "run_times": {"this_property": ["Drawing of randomly displaced supercells: 3 s on 4 vCPUs (AMD EPYC).", "r²SCAN single point, 50 runs: from 8 s (84 atoms, 4 k-points) to 56 s (140 atoms, 6 k-points) on 16 vCPUs (Intel Xeon), summing to 19 min.", "r²SCAN single point, 4 runs (84 atoms, 3 k-points): 19 to 27 s each on 4 vCPUs (Intel Xeon), summing to 84 s.", "r²SCAN DFPT permittivity and Born charges with their ground state (28 atoms, 75 k-points, further k-points of its own for the field's response): 44 s on 16 vCPUs (Intel Xeon).", "phono3py and FourPhonon, phonon Boltzmann transport with three-phonon scattering and randomly sampled four-phonon processes, after a fit of force constants to given forces (28 atoms, 245 three-phonon q-points): 5.1 min on 16 vCPUs (AMD EPYC).", "Together these used 6.8 vCPU-hours."]}}